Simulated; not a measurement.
{"formula": "La2Ni4BiSb3", "space_group": "P-4m2", "property": "band gap", "method": {"name": "HSE06, without phonons or spin–orbit coupling, but for the values that name the coupling", "program": "dft", "known_error": "In our tests HSE06 closed several narrow gaps, of up to 0.3 eV, and an optical one of 0.75 eV. A zero can also be false where the real crystal has a lower symmetry."}, "values": {"band_gap_eV": 0.0, "band_gap_with_spin_orbit_eV": 0.0}, "structure": {"cell": {"a": 4.535, "c": 10.071}, "sites": [["La", "2g", 0, 0.5, 0.2325], ["Ni", "1a", 0, 0, 0], ["Ni", "1b", 0.5, 0.5, 0], ["Ni", "2g", 0, 0.5, 0.6269], ["Bi", "1c", 0.5, 0.5, 0.5], ["Sb", "1d", 0, 0, 0.5], ["Sb", "2g", 0, 0.5, 0.8764]], "relaxed_in": "r²SCAN", "starting_structure": "a calculated one from the Alexandria database"}, "ground_state": {"method": "r²SCAN", "program": "dft", "energy_above_hull_meV_per_atom": 21, "band_gap_eV": 0.0, "band_gap_with_spin_orbit_eV": 0.0, "magnetic_order": "none"}, "notes_on_the_results": {"notes": ["When HSE06 is made self-consistent with spin–orbit coupling, there is still no gap."]}, "run_times": {"this_property": ["HSE06 single point with band energies (10 atoms, 72 k-points, bands at 6 k-points): 39 s on 16 vCPUs (AMD EPYC).", "r²SCAN+SOC single point with band energies (10 atoms, 128 k-points, with a search for the band edges over many further k-points): 61 s on 16 vCPUs (AMD EPYC).", "HSE06+SOC single point with band energies (10 atoms, 72 k-points, bands at 1 k-point): 2.3 min on 32 vCPUs (AMD EPYC).", "Together these used 1.7 vCPU-hours."]}}